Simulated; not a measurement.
{"formula": "MgCrIr4Ga2", "space_group": "P4/mmm", "property": "orbital make-up of the electronic states", "method": {"name": "r²SCAN, with Löwdin's projections of the states", "program": "our DFT code", "known_error": "In our tests on 61 crystals, our DFT code and VASP agreed within 0.05 eV on a centre and 1 point on a share nine times in ten, but another choice of orbitals often changes a share by 10 to 60% of itself, and typically moves a centre by 0.1 eV, or by 0.3 for an early metal's d and 0.7 for a metal's p."}, "notes": ["Our DFT code projects the states on free atoms' orbitals, made orthogonal by Löwdin's method, and our own script averages over energy, so counts and shares are approximate.", "A shell's centre is the mean energy of the middle 80% of its filled states, over all its element's atoms, and its marks are the means around their 10% and 90% points. Its count includes its share of the bonds, so a formally empty shell has one too.", "Energies are from the Fermi level, and states are counted down to −12 eV, or −17 for Cr 3d, Ga 4s and Ga 4p. A shell may have gaps between its marks, so its centre is a mean and needn't be a level. Weight in a distant band can pull a mark far out, and the centre too.", "Densities of states are of both spins, and are converged to about 5%, except beside narrow peaks and in dips. Those at the Fermi level are averaged over about 0.1 eV, so beside a steep edge they take in its tail.", "The rest of the states lies in shells that aren't named, such as most elements' outer s, or in no orbital, as between the atoms. Most metals' empty p shells aren't projected on, so their neighbours' counts and shares take in part of that weight.", "These states are calculated without spin–orbit coupling, which would split Ir 5d.", "The remaining notes are on the crystal's structure and ground state.", "r²SCAN can give a metal moments that are too large, or that the real one lacks, and can choose the wrong order."], "structure": {"cell": {"a": 4.285, "c": 6.04}, "sites": [["Mg", "1a", 0, 0, 0], ["Cr", "1d", 0.5, 0.5, 0.5], ["Ir", "4i", 0, 0.5, 0.2568], ["Ga", "1b", 0, 0, 0.5], ["Ga", "1c", 0.5, 0.5, 0]], "relaxed_in": "r²SCAN", "starting_structure": "a calculated one from the Open Quantum Materials Database"}, "values": {"filled_shells": {"Cr 3d": {"electrons_per_atom": 4.9, "centre_eV": -2.69, "lower_mark_eV": -5.7, "upper_mark_eV": -1.0}, "Ir 5d": {"electrons_per_atom": 8.1, "centre_eV": -3.5, "lower_mark_eV": -5.8, "upper_mark_eV": -1.7}, "Ga 4s": {"electrons_per_atom": 1.2, "centre_eV": -8.17, "lower_mark_eV": -10.2, "upper_mark_eV": -2.6}, "Ga 4p": {"electrons_per_atom": 2.5, "centre_eV": -4.87, "lower_mark_eV": -7.5, "upper_mark_eV": -1.7}}, "states_at_the_fermi_level_per_eV_per_atom": 0.21, "mean_states_per_eV_per_atom_in_ranges_from_the_fermi_level": {"−1.5 to 0 eV": 0.41, "−0.3 to 0 eV": 0.095, "0 to 0.3 eV": 0.61, "0 to 1.5 eV": 0.55}, "shares_at_the_fermi_level_percent": {"Ir 5d": 56, "Cr 3d": 36, "Ga 4p": 4, "Ga 4s": 1, "the rest": 4}, "states_at_the_fermi_level_per_eV_per_atom_of_its_element": {"Cr 3d": 0.6, "Ir 5d": 0.24, "Ga 4s": 0.006, "Ga 4p": 0.037}}, "ground_state": {"method": "r²SCAN", "program": "our DFT code", "energy_above_hull_meV_per_atom": 0, "magnetic_order": "antiferromagnetic"}, "notes_on_the_results": {"notes": ["Within 1.5 eV of the Fermi level the density of states, per eV and atom and averaged over about 0.1 eV, is highest (1.19) at −1.25 eV. Within 1.5 eV of the Fermi level it is lowest (0.077) at −0.20 eV."]}, "run_times": {"this_property": ["Our DFT code, r²SCAN single point with density of states (16 atoms, 200 k-points, 1,500-point k-mesh for the density of states, spin-polarised): 2.1 min on 16 vCPUs (Intel Xeon)."]}}